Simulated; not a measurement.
{"formula": "Ag3HfF7", "space_group": "Cm", "property": "point defect", "of": {"defect": "S on F's site", "site_is_one_of": [["F", "2a", 0.3402, 0, 0.2049], ["F", "2a", 0.6288, 0, 0.8291], ["F", "2a", 0.8664, 0, 0.2779], ["F", "4b", 0.1432, 0.2883, 0.3343], ["F", "4b", 0.364, 0.1878, 0.8619]]}, "method": {"name": "r²SCAN supercell at one k-point, searched from several starting structures in PBEsol, corrected for its size, and set against HSE06's band edges", "program": "VASP 6.6.1, with our DFT code for the band edges and the permittivity, and pydefect 0.10.1 for the correction", "known_error": "Twenty-four acceptors' levels were 0.26 eV from measured ones on average, and mostly too deep; formation energies were 0.5 eV off for Schottky and Frenkel pairs, nearly all in halides, and a like calculation of neutral oxygen vacancies was 0.8 eV off."}, "notes": ["The band edges are HSE06's, by our DFT code, 3.5 eV apart. Aligned by the mean electrostatic potential, HSE06's valence-band top lies 1.05 eV below r²SCAN's, and its conduction-band bottom 0.47 eV above r²SCAN's, whose gap is 1.97 eV with the supercell's settings. These values leave out spin–orbit coupling, which narrows the ground state's gap by 0.09 eV. Unless it is said below, a deep level stays put while those edges move, so its depth changes by that edge's shift.", "Each charge's spin was chosen at a k-point that splits degenerate levels, and in PBEsol unless another came close there, so a higher one may be the true one. Only the nearest neighbours are listed, so longer bonds may be left out.", "The remaining notes are on the crystal's structure and ground state.", "r²SCAN puts Cu's and Ag's filled d levels too high, so such a compound's gap is typically 1 to 2 eV too narrow, and can close."], "caution": "Some of these results are doubtful; see the notes after them.", "values": {"stable_charges": null, "transition_levels": null, "formation_energy_with_fermi_level_at_valence_band_top_eV": null, "formation_energy_with_fermi_level_in_mid_gap_eV": null}, "structure": {"cell": {"a": 7.723, "b": 7.587, "c": 6.26, "beta": 119.99}, "sites": [["Ag", "2a", 0, 0, 0], ["Ag", "4b", 0.0086, 0.2142, 0.6043], ["Hf", "2a", 0.5547, 0, 0.1056], ["F", "2a", 0.3402, 0, 0.2049], ["F", "2a", 0.6288, 0, 0.8291], ["F", "2a", 0.8664, 0, 0.2779], ["F", "4b", 0.1432, 0.2883, 0.3343], ["F", "4b", 0.364, 0.1878, 0.8619]], "relaxed_in": "r²SCAN", "starting_structure": "a calculated one from the Alexandria database"}, "ground_state": {"method": "r²SCAN", "program": "our DFT code", "energy_above_hull_meV_per_atom": 14, "magnetic_order": "none"}, "notes_on_the_results": {"notes": ["Charges from +1 to −1 were calculated, in a supercell of 55 atoms whose images lie 9.6 Å apart. There, at one mean-value k-point, away from Γ, VASP relaxed eleven defect structures with PBEsol, and then, with r²SCAN, the best at each charge that the defect held. A relaxation stops, often at its first step in the second functional, once it is predicted to gain under 4 meV more in the first or 8 meV in the second, and that gain is counted. One that runs out of steps may have up to 50 meV left. The size correction (after Kumagai and Oba) uses a static permittivity of 7 to 35 by axis. Of the five sites that F has, only three were calculated.", "The defect's levels aren't settled, since at a charge of −1 the whole cell rearranged. Started from the same rearrangement, the perfect supercell gains nothing that matters in PBEsol, so the rearrangement is the defect's own, and reaches too far for this cell.", "The study goes on without counting those runs of the defect, so none of the numbers below is settled. That leaves no calculated state at a charge of −1, though one there may be stable. It may lie far lower, so any formation energy below may be far too high, and any charge beyond those that were calculated is a guess. As the Fermi level rises through the gap, the defect's charge goes from +1 to 0. (+1/0) lies 1.34 eV above the valence-band top and 2.15 eV below the conduction-band bottom.", "At a charge of 0, with one unpaired electron and 45% of the atoms' spin on one S, it has 3 Ag at 2.32 to 2.54 Å and 1 Hf at 2.71 Å, where F had 1 Hf at 2.04 Å and 1 Ag at 2.28 Å, and lies 0.3 Å off the site. At a charge of +1, with two unpaired electrons and 62% of the atoms' spin on one S and two Ag, it has 3 Ag at 2.35 to 2.48 Å and 1 Hf at 2.77 Å, where F had 1 Hf at 2.04 Å and 1 Ag at 2.28 Å, and lies 0.5 Å off the site.", "Formation energy, not settled: 3.23 eV with the Fermi level in mid-gap (1.89 eV at the valence-band top and 3.23 eV at the conduction-band bottom), under the conditions of growth that favour the defect most, with chemical potentials, counted from the elements at 0 K, of −1.34 eV for S and −2.01 eV for F, in equilibrium with solid AgF from our own calculations, solid Ag₅F₄ from our own calculations and solid SF₆ from the Materials Project. These energies put the crystal 14 meV per atom above its competing phases of other formulas, which is within the functional's error, so it is taken as level with them, which narrows the chemical potentials' range or fixes them.", "At a charge of +1 and −1 at least one starting structure didn't settle, or rearranged the whole cell, and is left out. It didn't settle on every site, so a lower one may have been missed.", "These further numbers aren't settled. A state at a charge of −1 isn't counted, since the whole cell rearranged. If it is counted, then by r²SCAN's own states, at +1, 0 and −1, (0/−1) lies 1.71 eV above the valence-band top. The formation energy in mid-gap is then 3.19 eV, under the conditions of growth that favour the defect most."]}, "run_times": {"this_property": ["Our DFT code, r²SCAN single point (11 atoms, 60 k-points): 12 s on 4 vCPUs (AMD EPYC).", "Our DFT code, HSE06 single point with band energies (11 atoms, 60 k-points, bands at 3 k-points): 76 s on 16 vCPUs (AMD EPYC).", "Our DFT code, r²SCAN single point with band energies (11 atoms, 128 k-points, bands at 4 k-points): 19 s on 4 vCPUs (AMD EPYC).", "Our DFT code, r²SCAN DFPT Γ-point phonons, permittivity and Born charges with their ground state (11 atoms, 100 k-points, further k-points of its own for the field's response): 63 s on 16 vCPUs (AMD EPYC).", "pydefect, finite-size charge corrections, 11 runs: 2 to 3 s each on 4 vCPUs, summing to 23 s.", "Its runs, timed or not, include those on the perfect crystal, and any on an element, but not those behind its hull of competing phases."]}}